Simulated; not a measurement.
{"formula": "C18H14ClNO4", "space_group": "P-1", "property": "relaxed structure and formation energy", "method": {"name": "r²SCAN+rVV10", "program": "dft", "known_error": "On molecular and organic crystals with hydrogen in our tests, none with a Hubbard U, it put 14 formation energies 0.1 eV per atom below their measured enthalpies, and made volumes 5% too small, on average. Its competing phases and elements may have used any of our builds. Put on one zero, their energies agreed within 0.13 meV per atom in nine of ten, but about one magnetic run in fifty ended in another state."}, "notes": ["The hull is built from a list of measured and predicted phases of these elements, in the same method. Most of those were relaxed by a learned potential and then loosely by DFT, which in a few left the potential's cell as it was.", "The formation energy leaves out zero-point energy, which matters with so much hydrogen.", "The cohesive energy is relative to free atoms, and not to free molecules.", "An organic compound can lie far above the hull and still keep, since its bonds change only over high barriers.", "The groups are judged by their atoms' distances, and leave out bonds to metals.", "A label such as C1 counts that element's sites, in the structure's order.", "The formation energy is relative to graphite, H₂ molecules, O₂ molecules, N₂ molecules and Cl₂ molecules.", "Our list of phases has no other structure of this formula, so none was compared.", "In a crystal of molecules, the gap in r²SCAN+rVV10 was typically 35 to 45% narrower than by G₀W₀ in our tests."], "values": {"formation_energy_eV_per_atom": -0.212, "energy_above_hull_meV_per_atom": 253, "cohesive_energy_eV_per_atom": 5.19, "band_gap_eV": 3.29, "gap_is_direct": true, "least_direct_gap_eV": 3.29, "density_g_per_cm3": 1.55, "volume_Å3_per_atom": 9.71, "magnetic_order": "none", "covalent_groups_of_non_metals_per_formula_unit": {"C18H14ClNO4": 1}, "dimensions_of_bonding": 0, "is_polar": false, "nearest_neighbours_Å": {"H–O": 0.97, "C–H": 1.08, "C–O": 1.2, "C–C": 1.38, "C–N": 1.4, "C–Cl": 1.84}, "neighbours": {"C1": "1 H at 1.09 Å and 3 C (1 at 1.50, 1 at 1.53 and 1 at 1.55 Å)", "C2": "2 C at 1.38 and 1.39 Å and 1 O at 1.38 Å", "C3, C7, C8, C9, C10, C13, C15 and C16": "1 H at 1.08 to 1.09 Å and 2 C at 1.38 to 1.40 Å (C–C–C 116 to 122°)", "C4 and C12": "3 C at 1.38 to 1.50 Å", "C5": "1 H at 1.09 Å, 1 O at 1.40 Å, 1 C at 1.53 Å (O–C–C 108°) and 1 Cl at 1.84 Å", "C6": "1 O at 1.40 Å and 3 C (1 at 1.50, 1 at 1.54 and 1 at 1.55 Å)", "C11 and C14": "1 O at 1.20 to 1.22 Å, 1 N at 1.40 to 1.41 Å and 1 C at 1.49 to 1.54 Å", "C17": "3 H at 1.09 Å and 1 C at 1.49 Å", "C18": "2 C at 1.39 and 1.40 Å and 1 N at 1.43 Å", "H1": "1 O at 0.97 Å, facing 1 O at 1.84 Å (O–H···O 161°)", "H2, H3, H4, H5, H6, H7, H8, H9, H10, H11, H12, H13 and H14": "1 C at 1.08 to 1.09 Å", "O1": "1 H at 0.97 Å and 1 C at 1.40 Å", "O2": "2 C at 1.38 and 1.40 Å (107° apart)", "O3 and O4": "1 C at 1.20 to 1.22 Å", "N": "3 C (1 at 1.40, 1 at 1.41 and 1 at 1.43 Å)", "Cl": "1 C at 1.84 Å"}, "lowest_mixture_of_other_formulas": [{"formula": "C", "share_of_atoms": 0.461}, {"formula": "H2O", "space_group": "R-3", "share_of_atoms": 0.316, "formation_energy_eV_per_atom": -1.067, "structure_is_from": "the Materials Project"}, {"formula": "NH4Cl", "space_group": "P-43m", "share_of_atoms": 0.158, "formation_energy_eV_per_atom": -0.706, "structure_is_from": "the Materials Project"}, {"formula": "CH4", "space_group": "I-43m", "share_of_atoms": 0.066, "formation_energy_eV_per_atom": -0.258, "structure_is_from": "the Materials Project"}], "energy_above_that_mixture_meV_per_atom": 253}, "structure": {"cell": {"a": 7.749, "b": 8.865, "c": 12.137, "alpha": 110.44, "beta": 96.5, "gamma": 104.45}, "sites": [["C", "2i", 0.0037, 0.1257, 0.2281], ["C", "2i", 0.025, 0.8587, 0.2049], ["C", "2i", 0.073, 0.7122, 0.1663], ["C", "2i", 0.0779, 0.9867, 0.1631], ["C", "2i", 0.1322, 0.9654, 0.7161], ["C", "2i", 0.1488, 0.2866, 0.325], ["C", "2i", 0.1783, 0.6955, 0.0794], ["C", "2i", 0.1825, 0.9686, 0.0769], ["C", "2i", 0.2314, 0.8206, 0.0347], ["C", "2i", 0.263, 0.2014, 0.4978], ["C", "2i", 0.2683, 0.3664, 0.254], ["C", "2i", 0.2862, 0.2581, 0.4061], ["C", "2i", 0.389, 0.7054, 0.5532], ["C", "2i", 0.4049, 0.5761, 0.7605], ["C", "2i", 0.4143, 0.188, 0.563], ["C", "2i", 0.4147, 0.7657, 0.4626], ["C", "2i", 0.4393, 0.5074, 0.8543], ["C", "2i", 0.4586, 0.3045, 0.3814], ["H", "2i", 0.0325, 0.5914, 0.6609], ["H", "2i", 0.0298, 0.6138, 0.1999], ["H", "2i", 0.0652, 0.8295, 0.8319], ["H", "2i", 0.1474, 0.8896, 0.6278], ["H", "2i", 0.1306, 0.1703, 0.5201], ["H", "2i", 0.2165, 0.5811, 0.0464], ["H", "2i", 0.2234, 0.0653, 0.0413], ["H", "2i", 0.2545, 0.6629, 0.5681], ["H", "2i", 0.3109, 0.8034, 0.9659], ["H", "2i", 0.2976, 0.7743, 0.4098], ["H", "2i", 0.3088, 0.4617, 0.8755], ["H", "2i", 0.4003, 0.1435, 0.635], ["H", "2i", 0.4636, 0.3941, 0.065], ["H", "2i", 0.499, 0.4052, 0.8227], ["O", "2i", 0.0622, 0.3969, 0.3926], ["O", "2i", 0.0805, 0.104, 0.711], ["O", "2i", 0.2114, 0.4141, 0.1798], ["O", "2i", 0.2553, 0.5864, 0.7275], ["N", "2i", 0.4487, 0.3679, 0.2882], ["Cl", "2i", 0.3614, 0.0437, 0.814]], "relaxed_in": "r²SCAN+rVV10", "before_relaxation": {"source": "a measured one from the Crystallography Open Database", "space_group": "P-1", "cell": {"a": 7.867, "b": 9.08, "c": 12.41, "alpha": 109.54, "beta": 97.23, "gamma": 104.43}, "sites": [["C", "2i", 0.007, 0.1266, 0.2298], ["C", "2i", 0.0315, 0.868, 0.2091], ["C", "2i", 0.0778, 0.726, 0.1712], ["C", "2i", 0.0808, 0.9907, 0.1676], ["C", "2i", 0.1264, 0.9643, 0.7155], ["C", "2i", 0.1484, 0.2825, 0.3225], ["C", "2i", 0.1785, 0.7109, 0.0866], ["C", "2i", 0.1819, 0.9727, 0.0829], ["C", "2i", 0.2301, 0.8299, 0.0427], ["C", "2i", 0.2651, 0.2039, 0.4943], ["C", "2i", 0.266, 0.3651, 0.2562], ["C", "2i", 0.2844, 0.2563, 0.4039], ["C", "2i", 0.3941, 0.7035, 0.5532], ["C", "2i", 0.4121, 0.5812, 0.7601], ["C", "2i", 0.4147, 0.1907, 0.5588], ["C", "2i", 0.4189, 0.7632, 0.4658], ["C", "2i", 0.4456, 0.5179, 0.8531], ["C", "2i", 0.4552, 0.3031, 0.3808], ["H", "2i", 0.017, 0.615, 0.659], ["H", "2i", 0.0433, 0.6444, 0.2008], ["H", "2i", 0.0593, 0.8443, 0.8282], ["H", "2i", 0.1266, 0.8904, 0.6372], ["H", "2i", 0.1532, 0.1774, 0.5125], ["H", "2i", 0.2122, 0.6163, 0.0588], ["H", "2i", 0.2168, 0.0546, 0.0536], ["H", "2i", 0.2803, 0.6691, 0.5672], ["H", "2i", 0.2975, 0.8155, 0.9857], ["H", "2i", 0.32, 0.7725, 0.422], ["H", "2i", 0.3438, 0.5065, 0.8884], ["H", "2i", 0.4022, 0.1508, 0.6182], ["H", "2i", 0.4487, 0.4067, 0.0882], ["H", "2i", 0.4635, 0.4126, 0.8196], ["O", "2i", 0.0619, 0.3896, 0.3883], ["O", "2i", 0.0706, 0.0979, 0.7086], ["O", "2i", 0.2094, 0.4129, 0.1841], ["O", "2i", 0.2674, 0.5945, 0.7286], ["N", "2i", 0.4435, 0.3656, 0.2887], ["Cl", "2i", 0.3498, 0.0446, 0.8104]]}}, "measured": ["Measured at an unlisted temperature: a = 7.867 Å, b = 9.080 Å, c = 12.410 Å, α = 109.54°, β = 97.23° and γ = 104.43° (Acta Crystallographica E, 2002; COD 2200877). The relaxed volume is 6.3% smaller. In the measured cell, the relaxed fractional coordinates put every atom but H within 0.14 Å of its measured place, and every H within 0.40 Å. A measured place of H is often rough, above all where it was found with X-rays, which hardly see H and put it too near the atom that it is bonded to."], "notes_on_the_results": {"notes": ["DFT reaches this structure both by itself and after a learned potential has taken the relaxation's first steps. No distortion of lower symmetry was looked for, except any that an order of spins or orbitals brings, so the crystal may be unstable against one.", "Its volume ends 6% smaller than in the measured structure from which it began. The calculation leaves out thermal and zero-point expansion.", "The strongest bonds, judged by their lengths, form separate C₁₈H₁₄O₄NCl groups, and the shortest contact between those is H–O at 1.84 Å. Between atoms other than H it is O–O at 2.78 Å.", "No moments survive from a start with parallel spins.", "The band gap is direct, at the zone-boundary point k = (0, 0, 0.5). The valence bands are as high at the zone-boundary point k = (0, 0.5, 0), to within 0.01 eV. Here k is in the reciprocal axes of the conventional cell."]}, "run_times": {"relaxation_and_ground_state": ["The learned potential PET-MAD, first guess at the structure, which DFT may not use (76 atoms): 37 s on 4 vCPUs (Intel Xeon).", "r²SCAN+rVV10 single point, 2 runs (76 atoms, 18 k-points, spin-polarised): 30 to 44 s each on 16 vCPUs (Intel Xeon).", "r²SCAN+rVV10 relaxation, 3 runs (76 atoms): from 24 s (12 k-points, 13 steps) to 46 s (18 k-points, 14 steps) on 16 vCPUs (AMD EPYC), summing to 96 s.", "r²SCAN+rVV10 single point with band energies, 2 runs (76 atoms, 18 k-points): 23 s (bands at 47 k-points) and 29 s (bands at 67 k-points) on 16 vCPUs (AMD EPYC).", "Together these used 62 vCPU-minutes."]}}